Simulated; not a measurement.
{"formula": "PbReO4I", "space_group": "Pmn2_1", "property": "refractive index and optical absorption", "method": {"name": "r²SCAN with spin–orbit coupling, by independent particles, with the shift that would give HSE06's gap without the coupling, and without excitons, local fields or phonons", "program": "dft", "known_error": "In our tests it missed 15 measured gaps of compounds of Tl, Pb or Bi by 0.4 eV on average, mostly too low, and eight refractive indices were 4% too high."}, "notes": ["Each transition is smeared by 0.1 eV, which limits how well an onset is placed.", "In our tests on five halides of Tl or Pb, HSE06's gap with the coupling was 0.4 to 1.0 eV narrower than the measured one.", "The remaining notes are on the crystal's structure and ground state.", "The gap in r²SCAN is typically 20 to 30% too narrow, by our tests.", "With spin–orbit coupling a gap in r²SCAN is usually too narrow, so it needn't be nearer the real one than the gap without."], "caution": "The crystal's structure or ground state is in some doubt; see the notes after the results.", "structure": {"cell": {"a": 5.997, "b": 9.935, "c": 4.806}, "sites": [["Pb", "2a", 0, 0.199, 0], ["Re", "2a", 0, 0.6167, -0.0366], ["O", "2a", 0, 0.4515, 0.8499], ["O", "2a", 0, 0.6153, 0.3194], ["O", "4b", 0.2399, 0.6994, 0.8524], ["I", "2a", 0, 0.9579, 0.4295]], "relaxed_in": "r²SCAN", "starting_structure": "a calculated one from the Open Quantum Materials Database"}, "values": {"refractive_index_at_long_wavelengths": 2.32, "electronic_permittivity": 5.39, "refractive_index_at_589_nm": 2.51, "refractive_index_at_589_nm_by_polarisation": {"along a": 2.69, "along b": 2.47, "along c": 2.35}, "birefringence_at_long_wavelengths": 0.191, "birefringence_at_589_nm": 0.332, "abbe_number": null, "onset_of_direct_absorption_at_1_per_μm_eV": 2.64, "onset_above_band_gap_eV": 0.08, "onset_of_direct_absorption_at_10_per_μm_eV": 2.96, "direct_absorption_at_589_nm_per_μm": 0, "efficiency_of_an_ideal_solar_cell_0.5_μm_thick_by_direct_absorption_percent": 9.6}, "ground_state": {"method": "r²SCAN", "program": "dft", "energy_above_hull_meV_per_atom": 19, "magnetic_order": "none"}, "notes_on_the_results": {"notes": ["Every transition is moved up by 0.58 eV, which without the coupling would make the least direct gap 3.05 eV, as in HSE06. The coupling narrows r²SCAN's least direct gap by 0.42 eV, to 2.06 eV, which the shift makes 2.64 eV. It narrows r²SCAN's band gap by 0.49 eV, and the same change turns the 3.05 eV in HSE06 into 2.56 eV.", "Some polarisation reaches 1 per μm at 2.64 eV, and at 2.87 eV all of them do, a spread of 0.23 eV. By axis, it is first reached at 2.64 eV along a, 2.87 eV along b and 2.64 eV along c.", "Up to 10 eV, the mean ε₂, smoothed by 0.1 eV, has peaks of 7.6 at 5.6 eV and 5.0 at 9.5 eV.", "The mean index rises by 0.3047 from 656 to 486 nm, for an Abbe number of 5.0, which doesn't count, since the crystal absorbs at or near those wavelengths.", "Sunlight (AM1.5G) offers 5.5 mA/cm² above the band gap of 2.56 eV, of which a film 500 nm thick on a mirror, with no reflection at its front, absorbs 4.6 by direct transitions. With only the radiative loss of a perfect absorber with that gap, a film's efficiency would be 9.6%.", "Without the coupling, by the same functional and shift, absorption would reach 1 per μm at 3.05 eV, which is at its band gap of 3.05 eV; the spread between polarisations would be 0.37 eV; the index at 589 nm would be 2.39; the Abbe number would be 12.4; a film's efficiency would be 3.9%.", "HSE06's own gap with the coupling is 2.45 eV, where this spectrum takes 2.56.", "The remaining notes are on the crystal's structure and ground state.", "The crystal's relaxation moved far from the starting structure."]}, "run_times": {"this_property": ["r²SCAN single point, 2 runs (14 atoms): 12 s (36 k-points) and 60 s (144 k-points) on 4 vCPUs (Intel Xeon).", "HSE06 single point with band energies (14 atoms, 32 k-points, bands at 1 k-point): 16 s on 16 vCPUs (Intel Xeon).", "r²SCAN+SOC single point with band energies (14 atoms, 36 k-points, with a search for the band edges over many further k-points): 28 s on 16 vCPUs (Intel Xeon).", "r²SCAN+SOC single point with independent-particle optics (14 atoms, 105 k-points, 2,835-point k-mesh for the optics, 270 bands): 34 min on 16 vCPUs (Intel Xeon).", "r²SCAN single point with independent-particle optics (14 atoms, 105 k-points, 2,835-point k-mesh for the optics, 135 bands): 2.7 min on 16 vCPUs (Intel Xeon).", "r²SCAN single point with independent-particle optics (14 atoms, 72 k-points, 36-point k-mesh for the optics, 135 bands, k·p interpolation between the k-points): 3.6 min on 4 vCPUs (Intel Xeon).", "Together these used 10 vCPU-hours."]}}